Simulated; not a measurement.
{"formula": "BiSe2", "space_group": "C2/m", "property": "point defect", "of": {"defect": "interstitial H"}, "method": {"name": "r²SCAN+rVV10 supercell at one k-point, searched from several starting structures in PBEsol, corrected for its size, and set against HSE06's band edges", "program": "VASP 6.6.1, with our DFT code for the band edges and the permittivity, and pydefect 0.10.1 for the correction"}, "notes": ["Charges from +1 to −1 were calculated, in a supercell of 48 atoms whose images lie 11.5 Å apart. There, at one mean-value k-point, away from Γ, VASP relaxed 14 defect structures with PBEsol, and then, with r²SCAN+rVV10, the best at each charge that the defect held. A relaxation stops, often at its first step in the second functional, once it is predicted to gain under 4 meV more in the first or 8 meV in the second, and that gain is counted. One that runs out of steps may have up to 50 meV left. The size correction (after Kumagai and Oba) uses a static permittivity of 13 to 93 by axis.", "H₂ is taken as no richer than at 1000 K and 1 bar, and all else is at 0 K.", "Only its likeliest places were calculated, so a lower one may have been missed. Only the nearest neighbours are listed, so longer bonds may be left out.", "The remaining notes are on the crystal's structure and ground state.", "The ground state's two gaps alone don't show whether spin–orbit coupling has inverted the bands.", "Without spin–orbit coupling, the gap in r²SCAN+rVV10 of a compound of Pb, Bi or Po can be far wider than the real one, as it is in PbTe and Bi₂Te₃.", "With spin–orbit coupling a gap in r²SCAN+rVV10 is usually too narrow, unless the bands are inverted, so it needn't be nearer the real one than the gap without."], "caution": "The crystal's structure or ground state is in some doubt; see the notes after the results.", "values": {"host_band_gap_eV": 1.03, "stable_charges": [1, -1], "transition_levels": [{"charges": "+1/-1", "above_valence_band_eV": 0.57, "below_conduction_band_eV": 0.46}], "formation_energy_with_fermi_level_at_valence_band_top_eV": {"+1": 0.64, "-1": 1.78}, "formation_energy_with_fermi_level_in_mid_gap_eV": 1.15, "growth_for_these_energies": {"favours_the_defect": "most", "chemical_potentials_from_elements_at_0_K_eV": {"H": -0.71}, "in_equilibrium_with": ["H₂ gas at 1000 K and 1 bar"]}}, "structure": {"cell": {"a": 11.213, "b": 4.103, "c": 8.035, "beta": 107.4}, "sites": [["Bi", "4i", 0.1013, 0, 0.3275], ["Se", "4i", 0.351, 0, 0.3911], ["Se", "4i", 0.3903, 0, 0.9299]], "relaxed_in": "r²SCAN+rVV10", "starting_structure": "a calculated one from the Alexandria database"}, "ground_state": {"method": "r²SCAN+rVV10", "program": "our DFT code", "energy_above_hull_meV_per_atom": 37, "magnetic_order": "none"}, "notes_on_the_results": {"notes": ["Aligned by the mean electrostatic potential, HSE06's valence-band top lies 0.18 eV below r²SCAN+rVV10's, and its conduction-band bottom 0.08 eV above r²SCAN+rVV10's, whose gap is 0.77 eV with the supercell's settings. These values leave out spin–orbit coupling, which narrows the ground state's gap by 0.50 eV. Unless it is said below, a deep level stays put while those edges move, so its depth changes by that edge's shift.", "The level (+1/−1) takes more than one electron at once (negative U), and there the charge 0 lies 0.46 eV higher by a hydrogen-like estimate.", "At a charge of +1, it has 1 Se at 1.48 Å. At a charge of −1, it has 1 Se at 1.50 Å.", "H is bonded at −1 as it is at +1, so it isn't a hydride there, and the two electrons are on the host.", "The remaining notes are on the crystal's structure and ground state.", "The crystal's relaxation moved far from the starting structure.", "The crystal's relaxation began in space group P-1 with 6 atoms in the primitive cell, and ended within 0.03 Å of the higher symmetry of space group C2/m.", "Another structure of this formula, one from the Materials Project in space group C2/m too but with its atoms arranged differently, lies 22 meV per atom below the crystal."], "on_the_method": {"known_error": "This sort of defect wasn't checked systematically, but donors' levels deeper than 0.1 eV were 0.4 eV from measured ones on average, and anion vacancies' 0.6 eV; formation energies were 0.5 eV off for Schottky and Frenkel pairs, nearly all in halides, and a like calculation of neutral oxygen vacancies was 0.8 eV off."}}, "run_times": {"this_property": ["Our DFT code, r²SCAN single point, 2 runs (6 atoms): 9 s (64 k-points) and 16 s (216 k-points) on 4 vCPUs (AMD EPYC).", "Our DFT code, r²SCAN single point with band energies (6 atoms, 160 k-points, bands at 371 k-points): 13 s on 16 vCPUs (AMD EPYC).", "Our DFT code, r²SCAN single point with band energies, 4 runs (6 atoms, 160 k-points): from 15 s (bands at 45 k-points) to 19 s (bands at 15 k-points) on 4 vCPUs (AMD EPYC), summing to 71 s.", "Our DFT code, HSE06 single point with band energies (6 atoms, 105 k-points, bands at 8 k-points): 3.0 min on 16 vCPUs (AMD EPYC).", "Our DFT code, r²SCAN single point with band energies (6 atoms, 120 k-points, bands at 4 k-points): 11 s on 4 vCPUs (AMD EPYC).", "Our DFT code, r²SCAN DFPT Γ-point phonons, permittivity and Born charges with their ground state (6 atoms, 160 k-points, 972-point k-mesh for the density and further k-points of its own for the field's response): 88 s on 16 vCPUs (AMD EPYC).", "pydefect, finite-size charge corrections, 17 runs: 2 to 3 s each on 4 vCPUs (AMD EPYC), summing to 49 s.", "Its runs, timed or not, include those on the perfect crystal, and any on an element, but not those behind its hull of competing phases."]}}